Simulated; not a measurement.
{"material": "Pnma Ru₄Si₃(001) on Pnma Cr₃C(011)", "family": "joints between two conductors", "design": {"substrate": "Cr3C", "film": "Ru4Si3", "fit": 1}, "method": "One abrupt interface between two stoichiometric slabs in vacuum, at 0 K, with the film strained to the substrate. Indices are on the axes of each space group's standard setting. Each crystal was relaxed beforehand in r²SCAN+rVV10 in VASP. The learned potential PET-MAD ranked its faces and endings, and with D3 chose the arrangement, and but for magnetic metals and some other magnets set the film's thinning and inner displacements and each slab's far face, which DFT holds as they are. r²SCAN+rVV10 in our DFT code (PAW, 480 eV, dipole correction) relaxed up to 6 Å on each side of the interface, and the same atoms of each slab alone, for up to three pairs of endings. The values are those of the pair with the highest work of separation less the cost of its two cuts, which is the potential's less what the bare slabs gain in DFT.", "check_against_measurements": {"summary": "The works were compared with published values for 30 pairs. The 6 pairs of solid elements, whose values rest on estimated surface energies, were 0.27 J/m² off (root mean square), but the 24 of a metal on a carbide, nitride or boride, mostly measured as liquid drops and then raised by 28% (the median by which the solid metals' calculated surface energies exceed their liquids' measured surface tensions), were 1.3 J/m² too high on average, and their differences hardly beat predicting none (1.15 against 1.26 J/m²). The work functions of 41 faces, nearly all of elements, were 0.31 eV off, and 0.11 eV too low on average. Works between other compounds, and the distance, are unchecked. About a fifth of the library was added after this comparison: most of its magnets, ordered alloys and semimetals, every crystal of over 24 atoms, and those with Pr, Nd or a noble gas.", "properties": {"work of separation": {"bar": "missed, with an error in a change of 1.18 J/m², against a bar of 0.45 and 1.44 for predicting no change", "least_change_taken_as_resolved": "1.45 J/m²"}, "contact potential": {"bar": "missed, with an error in a change of 0.41 eV, against a bar of 0.30 and 0.82 for predicting no change", "least_change_taken_as_resolved": "0.45 eV"}}}, "warnings": ["Only those faces of Ru₄Si₃ that have small cells were tried, so it may have one of lower energy.", "Nothing tests how far the two crystals would react in time, or whether this interface could be grown. Other faces, endings or oxygen contents can give very different values."], "caution": "Some of these results are doubtful; see the notes after them.", "substrate": {"formula": "Cr3C", "space_group": "Pnma", "lattice_lengths_A": [5.187, 6.558, 4.47], "face": "(011)", "cells_in_the_ending": 1, "outer_planes_before_relaxing": "Cr₂C₂, Cr₂ at 0.7 Å, Cr₂ at 1.1 Å, Cr₂ at 1.8 Å", "on_the_relaxed_bare_face": "each element's outermost atom lies at a depth of 0.0 Å for Cr and 0.2 Å for C", "bare_work_function_eV": 4.23}, "film": {"formula": "Ru4Si3", "space_group": "Pnma", "lattice_lengths_A": [5.172, 4.007, 17.111], "face": "(001)", "cells_in_the_ending": 1, "outer_planes_before_relaxing": "RuSi, Ru at 1.0 Å, Si at 1.5 Å, Ru at 2.3 Å", "on_the_relaxed_bare_face": "each element's outermost atom lies at a depth of 0.0 Å for Si and 0.1 Å for Ru", "note": "The lattice lengths are the unstrained crystal's, and the bare levels the strained film's.", "bare_work_function_eV": 4.58}, "fit": "2 cells of Ru₄Si₃(001) on 1 of Cr₃C(011), with [100] along [100], in 41.2 Å² and 120 atoms; the film is strained by +0.3% and −1.0% in the plane and +0.5% along its normal", "values": {"work_of_separation_J_per_m2": 5.1, "shortest_distance_across_A": 2.02, "contact_potential_eV": 0.35}, "standard_errors": {}, "definitions": {"work_of_separation_J_per_m2": "The energy to part the interface into two relaxed slabs, with the film still strained.", "shortest_distance_across_A": "The shortest distance between an atom of the substrate and one of the film.", "contact_potential_eV": "The film's work function less the substrate's, on the bare faces that join."}, "search": ["the learned potential PET-MAD, with D3's dispersion, relaxed 48 placings of 6 pairs of endings, and has a work of separation of 5.14 J/m² for this one", "Cr₃C ends, before relaxing and in one cell of its face, in Cr₂C₂, Cr₂ at 0.7 Å, Cr₂ at 1.1 Å, Cr₂ at 1.8 Å", "Ru₄Si₃ ends, before relaxing and in one cell of its face, in RuSi, Ru at 1.0 Å, Si at 1.5 Å, Ru at 2.3 Å"], "other_endings": ["in the same DFT with Ru₄Si₃ ending in RuSi, RuSi at 1.1 Å, RuSi at 2.4 Å, which ranks 0.50 J/m² behind: contact potential +0.42 eV and work of separation 4.59 J/m², with a bare work function of 4.65 eV for Ru₄Si₃ and Si–C nearest across (its joined cell's furthest atom, of Ru, moved 0.27 Å)", "in the same DFT with Ru₄Si₃ ending in RuSi, RuSi at 1.3 Å, RuSi at 2.4 Å, which ranks 0.57 J/m² behind: contact potential +0.41 eV and work of separation 4.58 J/m², with a bare work function of 4.64 eV for Ru₄Si₃ and Si–C nearest across (its joined cell's furthest atom, of Cr, moved 0.25 Å; less sure, for the start of a reaction or of mixing)"], "bonding": "shortest distance across 2.02 Å (Ru–C, the film's atom first); contacts within 1.17 times their covalent radii and 0.7 Å of both atoms' shortest: Ru–C 4.9 per nm² at 2.02–2.16 Å, Si–C 2.4 per nm² at 2.14 Å, Ru–Cr 21.9 per nm² at 2.34–3.03 Å, Si–Cr 21.9 per nm² at 2.39–2.73 Å", "structure": {"cell_A": [[5.187, 0.0, 0.0], [0.0, 7.937, 0.0], [0.0, 0.0, 44.8]], "symbols": "Cr Cr C C Cr Cr Cr Cr Cr Cr Cr Cr C C Cr Cr Cr Cr C C Cr Cr Cr Cr Cr Cr Cr Cr C C Cr Cr Cr Cr C C Cr Cr Cr Cr Cr Cr Cr Cr C C Cr Cr Cr Cr C C Cr Cr Cr Cr Cr Cr Cr Cr C C Cr Cr Si Ru Ru Si Si Ru Ru Si Ru Ru Si Ru Ru Si Si Ru Ru Si Si Ru Ru Si Ru Ru Si Ru Ru Si Si Ru Ru Si Si Ru Ru Si Ru Ru Si Ru Ru Si Si Ru Ru Si Si Ru Ru Si Ru Ru Si Ru Ru Si", "substrate_atoms": 64, "positions_from_the_learned_potential_A": [[3.42, 6.33, 6.99], [4.35, 2.36, 6.99], [3.34, 4.06, 7.23], [4.44, 0.09, 7.22], [0.9, 6.98, 7.57], [1.68, 3.02, 7.58], [5.03, 4.75, 7.96], [2.75, 0.78, 7.95], [0.14, 1.28, 8.56], [2.46, 5.25, 8.57], [4.24, 7.05, 9.09], [3.54, 3.08, 9.09], [1.92, 1.83, 9.45], [0.68, 5.8, 9.45], [1.68, 7.56, 9.79], [0.92, 3.58, 9.79], [3.52, 1.05, 10.52], [4.26, 5.02, 10.52], [3.26, 6.78, 10.86], [4.52, 2.81, 10.86], [0.93, 1.55, 11.21], [1.66, 5.52, 11.21], [5.04, 7.36, 11.67], [2.74, 3.39, 11.67], [0.13, 3.87, 12.37], [2.46, 7.84, 12.37], [4.28, 1.75, 12.81], [3.5, 5.71, 12.81], [1.94, 4.44, 13.2], [0.65, 0.47, 13.2], [1.69, 2.2, 13.48], [0.9, 6.17, 13.48], [3.5, 3.6, 14.25], [4.28, 7.57, 14.25], [3.25, 1.37, 14.52], [4.53, 5.34, 14.52], [0.9, 4.06, 14.91], [1.69, 0.09, 14.91], [5.06, 1.94, 15.35], [2.72, 5.9, 15.35], [0.16, 6.37, 16.05], [2.45, 2.42, 16.05], [4.27, 4.26, 16.55], [3.52, 0.28, 16.47], [1.97, 6.95, 16.86], [0.66, 2.98, 16.87], [1.64, 4.73, 17.26], [0.96, 0.78, 17.17], [3.53, 6.14, 17.99], [4.27, 2.18, 17.95], [3.26, 3.9, 18.28], [4.54, 7.9, 18.13], [0.92, 6.7, 18.54], [1.65, 2.64, 18.62], [4.97, 4.54, 19.26], [2.81, 0.48, 19.09], [0.16, 0.9, 19.7], [2.35, 4.88, 19.77], [4.31, 6.8, 20.54], [3.45, 2.82, 20.23], [1.95, 1.48, 20.58], [0.78, 5.87, 20.27], [1.96, 7.22, 20.91], [0.65, 3.0, 20.87], [5.09, 6.91, 37.81], [2.38, 6.9, 37.78], [4.22, 0.95, 36.73], [1.48, 0.95, 36.82], [3.25, 6.9, 35.57], [0.67, 6.9, 35.45], [2.46, 0.95, 34.51], [0.01, 0.95, 34.17], [4.08, 6.9, 33.3], [1.48, 6.9, 32.83], [2.64, 0.95, 32.05], [5.05, 0.95, 31.59], [3.22, 6.9, 30.61], [0.67, 6.9, 30.55], [4.06, 0.94, 29.36], [1.58, 0.95, 29.28], [4.96, 6.9, 28.27], [2.48, 6.91, 28.19], [0.7, 0.95, 27.03], [3.31, 0.96, 26.96], [1.52, 6.9, 25.97], [3.92, 6.9, 25.59], [5.09, 0.92, 24.78], [2.53, 1.01, 24.23], [1.32, 6.89, 23.57], [3.94, 6.9, 23.02], [0.71, 0.87, 22.25], [3.53, 0.99, 21.83], [5.09, 2.94, 37.81], [2.38, 2.94, 37.78], [4.22, 4.92, 36.73], [1.48, 4.92, 36.82], [3.25, 2.93, 35.57], [0.67, 2.94, 35.45], [2.46, 4.92, 34.51], [0.01, 4.92, 34.17], [4.08, 2.94, 33.3], [1.48, 2.94, 32.83], [2.64, 4.92, 32.05], [5.05, 4.92, 31.59], [3.22, 2.93, 30.61], [0.67, 2.93, 30.55], [4.06, 4.91, 29.36], [1.58, 4.92, 29.28], [4.96, 2.93, 28.27], [2.48, 2.94, 28.19], [0.69, 4.92, 27.0], [3.32, 4.91, 26.95], [1.48, 2.93, 25.97], [3.9, 2.94, 25.48], [5.07, 4.96, 24.73], [2.49, 4.87, 24.22], [1.3, 2.94, 23.51], [4.16, 2.94, 22.96], [0.7, 5.03, 22.08], [3.35, 4.85, 21.91]], "relaxed_positions_A": [[3.42, 6.33, 6.99], [4.35, 2.36, 6.99], [3.34, 4.06, 7.23], [4.44, 0.09, 7.22], [0.9, 6.98, 7.57], [1.68, 3.02, 7.58], [5.03, 4.75, 7.96], [2.75, 0.78, 7.95], [0.14, 1.28, 8.56], [2.46, 5.25, 8.57], [4.24, 7.05, 9.09], [3.54, 3.08, 9.09], [1.92, 1.83, 9.45], [0.68, 5.8, 9.45], [1.68, 7.56, 9.79], [0.92, 3.58, 9.79], [3.52, 1.05, 10.52], [4.26, 5.02, 10.52], [3.26, 6.78, 10.86], [4.52, 2.81, 10.86], [0.93, 1.55, 11.21], [1.66, 5.52, 11.21], [5.04, 7.36, 11.67], [2.74, 3.39, 11.67], [0.13, 3.87, 12.37], [2.46, 7.84, 12.37], [4.28, 1.75, 12.81], [3.5, 5.71, 12.81], [1.94, 4.44, 13.2], [0.65, 0.47, 13.2], [1.69, 2.2, 13.48], [0.9, 6.17, 13.48], [3.5, 3.6, 14.25], [4.28, 7.57, 14.25], [3.25, 1.37, 14.52], [4.53, 5.34, 14.52], [0.9, 4.06, 14.91], [1.69, 0.09, 14.91], [5.06, 1.94, 15.35], [2.72, 5.9, 15.35], [0.13, 6.38, 16.07], [2.46, 2.42, 16.07], [4.29, 4.26, 16.53], [3.5, 0.29, 16.51], [1.96, 6.93, 16.88], [0.65, 2.96, 16.91], [1.68, 4.71, 17.19], [0.93, 0.76, 17.16], [3.5, 6.11, 17.98], [4.27, 2.13, 17.95], [3.24, 3.86, 18.22], [4.53, 7.85, 18.17], [0.91, 6.63, 18.56], [1.68, 2.58, 18.62], [5.06, 4.43, 19.07], [2.76, 0.45, 19.1], [0.12, 0.89, 19.72], [2.43, 4.87, 19.76], [4.3, 6.75, 20.43], [3.49, 2.83, 20.26], [1.92, 1.52, 20.52], [0.73, 5.7, 20.28], [1.85, 7.16, 20.93], [0.7, 3.06, 20.9], [5.19, 6.93, 37.86], [2.48, 6.93, 37.83], [4.32, 0.97, 36.78], [1.59, 0.97, 36.86], [3.36, 6.92, 35.62], [0.77, 6.92, 35.5], [2.56, 0.97, 34.56], [0.11, 0.97, 34.22], [4.18, 6.92, 33.35], [1.58, 6.93, 32.88], [2.75, 0.97, 32.1], [5.15, 0.97, 31.64], [3.33, 6.92, 30.66], [0.77, 6.92, 30.6], [4.17, 0.96, 29.41], [1.69, 0.97, 29.32], [5.07, 6.92, 28.32], [2.59, 6.93, 28.24], [0.78, 0.97, 27.06], [3.4, 0.98, 26.99], [1.59, 6.92, 26.01], [3.93, 6.93, 25.51], [5.15, 0.94, 24.78], [2.59, 1.02, 24.25], [1.4, 6.93, 23.6], [4.07, 6.92, 22.97], [0.78, 0.94, 22.27], [3.53, 0.96, 21.8], [5.19, 2.96, 37.86], [2.48, 2.96, 37.83], [4.32, 4.94, 36.78], [1.59, 4.94, 36.86], [3.36, 2.95, 35.62], [0.77, 2.96, 35.5], [2.56, 4.94, 34.56], [0.11, 4.94, 34.22], [4.18, 2.96, 33.35], [1.58, 2.96, 32.88], [2.75, 4.94, 32.1], [5.15, 4.94, 31.64], [3.33, 2.95, 30.66], [0.77, 2.95, 30.6], [4.17, 4.93, 29.41], [1.69, 4.94, 29.32], [5.07, 2.95, 28.32], [2.59, 2.96, 28.24], [0.78, 4.94, 27.05], [3.41, 4.94, 26.98], [1.57, 2.95, 26.01], [3.97, 2.96, 25.49], [5.16, 4.98, 24.75], [2.57, 4.9, 24.25], [1.35, 2.96, 23.54], [4.21, 2.93, 22.97], [0.81, 5.02, 22.18], [3.38, 4.86, 21.94]], "largest_force_eV_per_A": 0.072}, "notes_on_the_results": {"warnings": ["The crystals have begun to react or mix, and the values include that. These atoms have lost at least half of their shortest bonds to their own crystal, and are bonded to the other: 1 Cr of Cr₃C (from C to Ru)."]}, "run_times": ["structure search with the learned potential PET-MAD and D3 (120 atoms): 286 s on 16 vCPUs (Intel Xeon).", "r²SCAN+rVV10 relaxation of a slab in our DFT code, 7 runs (56 to 120 atoms): 59 to 1,134 s each on 16 vCPUs (AMD EPYC, Intel Xeon).", "r²SCAN+rVV10 single point of a slab in our DFT code, 7 runs (56 to 120 atoms): 55 to 391 s each on 16 vCPUs (Intel Xeon)."]}